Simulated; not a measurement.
{"step": "Mo(CO)(NO)* → Mo(CO)* + NO*", "face": "Mo(110)", "about": "Part of a network of reactions for the thermal atomic layer deposition of Mo on itself. The slab was cut from the crystal at rev-vdW-DF2's lattice (a = 3.149 Å), and is 6.7 Å thick, with its lowest 50% of atoms held. In rev-vdW-DF2's tests of this slab with Cl, CO and an adatom, a finer k-mesh than the energies' moved an energy of adsorption by up to 0.03 eV (1.5%), a wider cell (where the site was the same) by 0.02 eV (0.8%), and more held layers by 0.02 eV (0.9%), where the percentages are of those energies' mean size. ", "method": "Plane-wave PAW DFT in our DFT code. rev-vdW-DF2 made the structures and vibrations, from starts that learned potentials proposed, and r²SCAN+rVV10, optB88-vdW and RPBE are single points on those structures. optB88-vdW is close kin to rev-vdW-DF2, so their agreement shows little, and RPBE has no dispersion, so it binds large fragments too weakly. A star marks what is adsorbed. Each fragment is alone in its cell on a clean face, where a film that grows is crowded and rough. Energies are electronic, with no zero-point energy unless they say so. The slab is Mo64, with its lowest 32 atoms held, in a cell of 1.12 nm² by 22.5 Å, with a dipole correction. Its k-mesh is 2×2 shifted for structures and 3×3 for energies, which are extrapolated from a Gaussian smearing of 0.2 eV. Each energy had a search for lower electronic states. rev-vdW-DF2's also tested for a magnet, and the other methods have spin only where it found one. Wavenumbers are with the slab held still, so by the reduced mass the stretch of a bond to one of its atoms is too low, by up to about half where that atom is much the lighter. Reactants and products are each at their lowest found, and apart, from runs that aren't among those timed here. Atoms count as bonded within 1.22 times the sum of their covalent radii plus 0.1 Å, and hollows of different stacking aren't told apart.", "search": "The learned potential PET-MAD began 18 scans and 40 guesses with the bonds half made, and refined the lowest, which it also tried at 24 other places. Another learned potential climbed from 32 copies of the lowest tops. DFT tried 4 of the lowest paths, and a lower one may exist. Moves between sites and conformers are taken to be faster than the step. One calculator jumped between all these structures, which is the likely cause of any warning on its trajectory's energy.", "known_errors": ["Against 15 barriers of small molecules on Ru, Rh, Ir and NiAl, derived from measurements (three are those of functionals that match molecular beams, one of them RPBE), the mean absolute error was 0.41 eV (46% of the mean size) in rev-vdW-DF2, 0.50 (55%) in r²SCAN+rVV10, 0.35 (39%) in optB88-vdW and 0.16 (18%) in RPBE. On average rev-vdW-DF2 put the 7 from the gas 0.56 eV (77%) too low, the 5 splittings on the surface 0.29 eV (31%) too low and the 3 recombinations 0.28 eV (22%) too high. In rev-vdW-DF2, 29 differences between them of over 0.2 eV (0.87 on average) were 58% off, and 86% had the right sign. So rev-vdW-DF2 missed our pass mark (0.2 eV and 25%, with differences under 50% off and 85% right in sign). RPBE met it. Trends between faces are barely tested. No measured case had a halogen, a precursor or a large ligand, or was on Mo or a silicide.", "In all 26 whole reactions that were checked against tabulated enthalpies (of metal halides, carbonyls and RuO₄), all four methods put the way from the gaseous precursor to the film too far uphill, by a mean 1.6 to 1.9 eV a molecule (47% to 57% of the mean size). Their spread doesn't show this error, and how it's shared among the steps is unknown.", "A random 162 steps were searched again on PET-MAD alone, about three times as hard and from another seed. In rev-vdW-DF2 its top was over 0.1 eV lower (about 14% of a typical barrier) in 24, and that much higher in 11. Only 10 of the lower ones were converged saddles that lead to the products, and those were at most 0.5 eV lower.", "As a test of the program alone, VASP made r²SCAN+rVV10 single points on the same structures for 1099 steps of smaller fragments without spin. Its barriers differed from our DFT code's by a mean 0.004 eV (0.6% of their mean size), and by at most 0.03."], "outcome": "The top is a saddle that was converged on DFT's forces, with a negative curvature along its mode. DFT relaxations from its two sides gave the structures before and after it. Those could stop at 0.05 eV/Å, so either may be a shelf and no true minimum. The Mo–O distance is already 2.69 Å in the minimum before this saddle, which is past what counts as a bond. ", "top_above_the_reactants_eV": {"r²SCAN+rVV10": 0.81, "optB88-vdW": 0.73, "RPBE": 0.7}, "reaction_energy_eV": {"rev-vdW-DF2": 0.44, "r²SCAN+rVV10": 0.5, "optB88-vdW": 0.42, "RPBE": 0.39, "range": "0.11 eV, 25% of their mean size (0.08 eV without RPBE)", "signs": "agree"}, "rates": {"about": "By transition-state theory, at kT/h over the highest in free energy of the top and the two sides, with no tunnelling, diffusion or count of equivalent paths. Where two fragments meet, a constant is per site, and is to be multiplied by both coverages. The adsorbate's atoms vibrate harmonically on a rigid slab, with imaginary modes and those under 50 cm⁻¹ raised to that, which understates the entropy of what is loosely bound.", "°C": [200, 300, 400], "forward": {"rev-vdW-DF2_zero_point_change_to_the_top_eV": -0.01, "rev-vdW-DF2_prefactor_over_the_top_at_300_°C_per_s": "3.7e+12", "log10_rate_constant_per_s": {"rev-vdW-DF2": [4.7, 6.1, 7.0], "r²SCAN+rVV10": [4.0, 5.5, 6.6], "optB88-vdW": [4.8, 6.2, 7.1], "RPBE": [5.2, 6.5, 7.4], "range": [1.2, 1.0, 0.8], "range_without_RPBE": [0.8, 0.7, 0.5]}}, "backward": {"rev-vdW-DF2_zero_point_change_to_the_top_eV": 0.0, "rev-vdW-DF2_prefactor_over_the_top_at_300_°C_per_s": "5.1e+12", "log10_rate_constant_per_s": {"rev-vdW-DF2": [9.5, 10.1, 10.5], "r²SCAN+rVV10": [9.4, 10.0, 10.4], "optB88-vdW": [9.4, 10.0, 10.4], "RPBE": [9.5, 10.0, 10.5], "range": [0.1, 0.1, 0.1], "range_without_RPBE": [0.1, 0.1, 0.1]}}}, "in_rev-vdW-DF2": {"apart": {"Mo(CO)(NO)*": "Mo to 4 Mo; C to 3 Mo; N to 3 Mo; O to 2 Mo", "Mo(CO)*": "Mo to 4 Mo; C to 3 Mo; O to 1 Mo", "NO*": "N to 3 Mo; O to 2 Mo"}, "along_the_path": {"before": {"eV_against_the_top_on_the_structures_mesh": -0.21, "parting_Mo1–O5_Å": 2.69, "bonded": "Mo to 4 Mo; C to 3 Mo; O to 2 Mo (×2); N to 3 Mo"}, "top": {"eV_against_the_top_on_the_structures_mesh": 0.0, "parting_Mo1–O5_Å": 3.45, "bonded": "Mo to 4 Mo; C to 3 Mo; O to 2 Mo; N to 3 Mo; O to 1 Mo"}, "after": {"eV_against_the_top_on_the_structures_mesh": -0.13, "parting_Mo1–O5_Å": 3.63, "bonded": "Mo to 4 Mo; C to 3 Mo; O to 1 Mo (×2); N to 3 Mo"}}, "at_the_top": {"bonds_to_the_slab_Å": {"Mo1–Mo(s)": [2.42, 2.49, 2.84, 3.1], "C2–Mo(s)": [2.07, 2.35, 2.39], "O3–Mo(s)": [2.15, 2.51], "N4–Mo(s)": [1.99, 2.06, 2.2], "O5–Mo(s)": [2.03]}, "own_bonds_Å": {"Mo1–C2": 2.07, "C2–O3": 1.34, "N4–O5": 1.41}, "bader_charge_e": -2.25, "bader_charges_e": {"Mo1": 0.32, "C2": -0.17, "O3": -1.07, "N4": -0.7, "O5": -0.63}, "work_function_eV": {"clean": 4.84, "with_it": 4.64}, "d_band_centre_of_the_bonded_atoms_when_clean_eV": -0.21, "largest_move_of_a_slab_atom_Å": 0.17, "wavenumbers_cm-1": "50 90 120 150 187 257 282 332 345 398 447 461 501 846 1106", "structure_Å": "Mo1 0.00 0.00 1.95; C2 -0.63 1.91 1.48; O3 -0.86 3.17 1.88; N4 1.76 -3.04 1.33; O5 0.60 -3.40 2.05; Mo(s) -0.78 -1.45 0.09; Mo(s) -1.72 1.04 -0.05; Mo(s) 2.03 -1.47 0.12; Mo(s) 1.14 1.07 0.11; Mo(s) 0.22 3.60 0.08; Mo(s) -2.55 3.69 0.11; Mo(s) 0.21 -4.07 0.17; Mo(s) 3.01 -4.08 0.06"}}, "doubts": ["Some of these results are doubtful; see the notes after them."], "notes_on_the_results": {"doubts": ["On a rigid slab the saddle has no imaginary mode, so its lowest one is left out of the rates."]}, "run_times": ["a search for a fragment's poses with the learned potential PET-MAD (69 atoms): 757 s on 16 vCPUs (AMD EPYC).", "a search for a step's saddles with the learned potential PET-MAD (69 atoms): 915 s on 16 vCPUs (AMD EPYC).", "rev-vdW-DF2 search for a saddle and its ends in our DFT code, with the learned potential PET-MAD choosing the steps, 4 runs (69 atoms): 608 to 1,094 s each on 16 vCPUs (AMD EPYC).", "rev-vdW-DF2 relaxation of a slab in our DFT code (64 atoms): 29 s on 16 vCPUs (AMD EPYC).", "rev-vdW-DF2 single point on a slab in our DFT code, with a search for lower electronic states, 3 runs (64 to 69 atoms): 19 to 348 s each on 16 vCPUs (AMD EPYC).", "r²SCAN+rVV10 single point on a slab in our DFT code, with a search for lower electronic states, 2 runs (64 to 69 atoms): 123 to 202 s each on 16 vCPUs (AMD EPYC).", "optB88-vdW single point on a slab in our DFT code, with a search for lower electronic states, 2 runs (64 to 69 atoms): 37 to 80 s each on 16 vCPUs (AMD EPYC).", "RPBE single point on a slab in our DFT code, with a search for lower electronic states, 2 runs (64 to 69 atoms): 32 to 52 s each on 16 vCPUs (AMD EPYC).", "searches for saddles and their ends with a learned potential, and not DFT (69 atoms): 21 s on one shared H100.", "rev-vdW-DF2 force constants of an adsorbate by finite differences in our DFT code (69 atoms): 523 s on 16 vCPUs (AMD EPYC)."]}